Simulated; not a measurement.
{"formula": "KZnAuTe2", "space_group": "Cmme", "property": "Bader charges", "method": {"name": "r²SCAN+rVV10, with Bader's analysis of the density", "program": "our DFT code", "known_error": "In our tests on over 100 crystals, our DFT code's and VASP's mean charges of an element differed by 0.01 e in the median, and by about 0.3 e at most, in perchlorates, where our DFT code's match a calculation with all the electrons."}, "notes": ["A Bader charge is not an oxidation state: in a salt it's usually smaller, and in an alloy it also counts how the atoms share the space.", "Our own script averages the atoms' charges, and gives any maximum of the density on a bond between two like atoms of a non-metal or metalloid to those atoms.", "The values leave out spin–orbit coupling.", "The remaining notes are on the crystal's structure and ground state.", "The gap in r²SCAN+rVV10 is typically 20 to 30% too narrow, by our tests."], "values": {"mean_charges_e": {"K": 0.84, "Zn": 0.59, "Au": -0.24, "Te": -0.59}, "mean_basin_volumes_Å3": {"K": 24.9, "Zn": 15.9, "Au": 29.5, "Te": 43.2}}, "structure": {"cell": {"a": 6.15, "b": 14.351, "c": 7.111}, "sites": [["K", "4g", 0, 0.25, 0.2574], ["Zn", "4a", 0.25, 0, 0], ["Au", "4d", 0, 0, 0.5], ["Te", "8m", 0, 0.1111, 0.7881]], "relaxed_in": "r²SCAN+rVV10", "starting_structure": "a calculated one from the Alexandria database"}, "ground_state": {"method": "r²SCAN+rVV10", "program": "our DFT code", "energy_above_hull_meV_per_atom": 66, "magnetic_order": "none"}, "run_times": {"this_property": ["Our DFT code, r²SCAN+rVV10 single point with Bader charges (10 atoms, 144 k-points): 51 s on 4 vCPUs (Intel Xeon)."]}}